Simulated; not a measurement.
{"formula": "Ca11Au4Sn9", "space_group": "Cmmm", "property": "electric field gradients and quadrupole couplings", "method": {"name": "r²SCAN", "program": "dft", "known_error": "These runs use's own PAW data, which differ from the ground state's."}, "notes": ["The gradients are for atoms at rest. Vzz is the tensor's principal value of largest size. A coupling is the size of eQVzz/h, for the isotope's tabulated quadrupole moment Q (Stone, IAEA, INDC(NDS)-0833, 2021). A site's number counts its element's sites in the structure's order.", "Spin–orbit coupling is left out, which can move the gradients at and beside Au and Sn. In our tests it moved some heavy elements' by next to nothing, and Bi's in Bi₂Se₃ by over half."], "caution": "Some of these results are doubtful; see the notes after them.", "structure": {"cell": {"a": 14.692, "b": 22.043, "c": 3.904}, "sites": [["Ca", "2a", 0, 0, 0], ["Ca", "4g", 0.3091, 0, 0], ["Ca", "4i", 0, 0.1596, 0], ["Ca", "4i", 0, 0.3716, 0], ["Ca", "8p", 0.2386, 0.1724, 0], ["Au", "8q", 0.1525, 0.3981, 0.5], ["Sn", "2c", 0.5, 0, 0.5], ["Sn", "8q", 0.1036, 0.2634, 0.5], ["Sn", "8q", 0.1473, 0.0694, 0.5]], "relaxed_in": "r²SCAN", "starting_structure": "a calculated one from the Alexandria database"}, "values": {"sites": {"Ca1": {"Vzz_1e21_V_per_m2": 1.51, "asymmetry": 0.27, "isotope": "43Ca", "quadrupole_coupling_size_MHz": 1.49, "highest_NQR_line_MHz": 0.318}, "Ca2": {"Vzz_1e21_V_per_m2": 1.72, "asymmetry": 0.41, "isotope": "43Ca", "quadrupole_coupling_size_MHz": 1.69, "highest_NQR_line_MHz": 0.356}, "Ca3": {"Vzz_1e21_V_per_m2": 0.47, "asymmetry": 1.0, "isotope": "43Ca", "quadrupole_coupling_size_MHz": 0.464, "highest_NQR_line_MHz": 0.089}, "Ca4": {"Vzz_1e21_V_per_m2": 1.78, "asymmetry": 0.51, "isotope": "43Ca", "quadrupole_coupling_size_MHz": 1.75, "highest_NQR_line_MHz": 0.366}, "Ca5": {"Vzz_1e21_V_per_m2": 1.39, "asymmetry": 0.1, "isotope": "43Ca", "quadrupole_coupling_size_MHz": 1.37, "highest_NQR_line_MHz": 0.293}, "Au": {"Vzz_1e21_V_per_m2": 21.8, "asymmetry": 0.51, "Vzz_axis": "along c", "isotope": "197Au", "quadrupole_coupling_size_MHz": 288, "highest_NQR_line_MHz": 150}, "Sn1": {"Vzz_1e21_V_per_m2": null}, "Sn2": {"Vzz_1e21_V_per_m2": -7.95, "asymmetry": 0.22}, "Sn3": {"Vzz_1e21_V_per_m2": -7.45, "asymmetry": 0.4}}}, "ground_state": {"method": "r²SCAN", "program": "dft", "energy_above_hull_meV_per_atom": 52, "magnetic_order": "none"}, "notes_on_the_results": {"notes": ["In 10²¹ V/m², Vzz comes out as −1.25 (asymmetry 0.33) at Sn1. That isn't given as a value, since it changes much with the k-points.", "By Löwdin's projections in the DFT code, Au's d orbitals hold 9.66 electrons, and dxy + dx²−y² − (dxz + dyz)/2 − dz² is 0.00, with z along the axis of Vzz. These counts move charge from anions to cations, so they compare only between sites with like neighbours, and to about 0.03 electron. A positive imbalance makes Vzz more positive, but uneven p orbitals, which aren't counted, often outweigh it.", "The gradient at Au is less sure than the known error says. Those of linear gold(I) were 11 to 38% too small, and those of square-planar gold(III) up to 1.9 mm/s off, most of all where the measured one is near zero.", "At Ca1, Ca2, Ca3, Ca4, Ca5, Sn2 and Sn3, a coarser mesh of k-points may change the gradient by up to a quarter, or by 0.04 × 10²¹ V/m² where it is small.", "Where the asymmetry is near 1, Vzz's sign and axis say little."]}, "run_times": {"this_property": ["r²SCAN single point with electric field gradients (24 atoms, 288 k-points): 1.9 min on 16 vCPUs (Intel Xeon).", "r²SCAN single point with electric field gradients on a coarser k-mesh as a check (24 atoms, 168 k-points): 4.0 min on 4 vCPUs (Intel Xeon).", "r²SCAN single point (24 atoms, 168 k-points): 49 s on 16 vCPUs (Intel Xeon).", "Together these used 60 vCPU-minutes."]}}